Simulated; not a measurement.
{"formula": "RbFeTiS3", "space_group": "Cmcm", "property": "magnetic ground state among collinear orders", "method": {"name": "r²SCAN", "program": "dft", "known_error": "On insulators without a U in our tests, it told rightly whether a magnet has a net moment or is an antiferromagnet in 124 of 135, missed measured ordered moments by 0.4 μB on average, and gave an order to 9 of 22 that really have none. Its competing phases and elements may have used any of our builds. Put on one zero, their energies agreed within 0.13 meV per atom in nine of ten, but about one magnetic run in fifty ended in another state."}, "notes": ["The moments are spins alone, and a site's is that within a sphere whose radius is about 0.4 of its atom's shortest bond.", "A label such as S2 counts that element's sites, in the structure's order.", "r²SCAN's large moments can open a gap in a chalcogenide or pnictide of Fe, Co or Ni that is really a metal, as FeSe is, though a real gap may also be over twice as wide.", "r²SCAN puts the magnetic metals Cr, Fe and Co too low in energy beside many of their compounds, so this crystal's energy above the hull may be too high."], "caution": "Some of these results are doubtful; see the notes after them.", "structure": {"cell": {"a": 3.63, "b": 14.968, "c": 9.529}, "sites": [["Rb", "4c", 0, 0.255, 0.25], ["Fe", "4c", 0, 0.5286, 0.25], ["Ti", "4a", 0, 0, 0], ["S", "4c", 0, 0.9382, 0.25], ["S", "8f", 0, 0.3895, 0.5522]], "relaxed_in": "r²SCAN", "starting_structure": "a calculated one from the Alexandria database"}, "values": {"magnetic_order": "antiferromagnetic", "kind_of_order_is_decided_in_this_method": true, "net_moment_μB_per_formula_unit": 0.0, "site_moments_μB": {"Fe": [3.03, -3.03], "S2": [0.07, -0.07]}, "list_of_orders": [{"order": "parallel spins on Fe with Ti opposed", "energy_meV_per_magnetic_atom": 0}, {"order": "spins opposed in none of the Fe–Fe pairs at 3.65 Å, none at 4.86 Å and all at 7.73 Å", "energy_meV_per_magnetic_atom": 0.0}, {"order": "the ground state's order (spins opposed in all of the Fe–Fe pairs at 3.65 Å, all at 4.86 Å and half at 7.73 Å)", "energy_meV_per_magnetic_atom": 8.5}, {"order": "spins opposed in half of the Fe–Fe pairs at 3.65 Å, none at 4.86 Å and 3/4 at 7.73 Å", "energy_meV_per_magnetic_atom": 125}]}, "ground_state": {"method": "r²SCAN", "program": "dft", "energy_above_hull_meV_per_atom": 1}, "notes_on_the_results": {"notes": ["By their coarse meshes of k-points, the list's energies can be several meV off.", "Spins are opposed in all of the Fe–Fe pairs at 3.63 Å and in all at 4.84 Å. The spins form alternating (112) layers, 2.8 Å apart.", "This is the lowest state found from 14 collinear starts. The list's distances and energies, per Fe, are from rougher runs with fewer k-points, on the structure relaxed from parallel spins. With the two compared states relaxed and with the full k-points, this state lies 4.6 meV per Fe below the state whose large Fe spins are parallel. The list leaves out further states, from +125 up."]}}